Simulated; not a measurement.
{"formula": "TiCr2", "space_group": "P6_3/mmc", "property": "relaxed structure and ground state", "method": {"name": "PBE", "program": "dft", "in_general": "The crystal is relaxed with density functional theory in a plane-wave PAW code, using PBE, a GGA functional, with spin. DFT starts from a learned potential's guess (PET-MAD or PET-OMat) where that lies near the starting structure, and from the starting structure too where the guess goes far. A few collinear magnetic orders are tried wherever a moment survives, and the relaxation keeps the starting symmetry unless such an order lowers it. All this is at 0 K, for perfectly ordered crystals, without zero-point energy, spin–orbit coupling, a Hubbard U or long-range dispersion forces."}, "values": {"volume_Å3_per_atom": 13.46, "density_g_per_cm3": 6.24, "formation_energy_eV_per_atom": -0.092, "band_gap_eV": 0.0, "magnetic_order": "none"}, "structure": {"cell": {"a": 4.882, "c": 7.827}, "sites": [["Ti", "4f", "1/3", "2/3", 0.0605], ["Cr", "2a", 0, 0, 0], ["Cr", "6h", 0.83, 0.66, 0.25]], "relaxed_in": "PBE", "starting_structure": "a measured one from the Crystallography Open Database", "before_relaxation": {"space_group": "P6_3/mmc", "cell": {"a": 4.932, "c": 8.005}, "sites": [["Ti", "4f", "1/3", "2/3", 0.0625], ["Cr", "2a", 0, 0, 0], ["Cr", "6h", 0.833, 0.666, 0.25]]}}, "measured": ["Measured at an unlisted temperature: a = 4.932 Å and c = 8.005 Å (Dopovidi Akademii Nauk Ukrains'koi RSR, Seriya A: Fiziko-Tekhnichni ta Matematichni Nauki, page 837, 1970; COD 1525361). The relaxed volume is 4.2% smaller. In the measured cell, the relaxed fractional coordinates put every atom within 0.03 Å of its measured place."], "notes_on_the_results": {"notes": ["Relaxed TiCr₂: space group P6_3/mmc, 12 atoms in the primitive cell, 13.46 Å³ per atom, 6.24 g/cm³", "Neighbours: Ti has 12 Cr (3 at 2.79 and 9 at 2.86 Å) and 4 Ti at 2.97 Å. Cr1 has 6 Cr at 2.43 Å and 6 Ti at 2.86 Å [icosahedron]. Cr2 has 6 Cr (2 at 2.39, 2 at 2.43 and 2 at 2.49 Å) and 6 Ti (2 at 2.79 and 4 at 2.86 Å) [icosahedron].", "Formation energy: −0.092 eV per atom, from hcp Ti (space group P6_3/mmc) and antiferromagnetic bcc Cr (space group Im-3m).", "Magnetism: no moments. No lower state came from starting with parallel or opposed spins.", "Band gap (PBE): none, so it is a metal. The density of states at the Fermi level, averaged over about 0.1 eV, is 0.59 per eV per atom."]}, "run_times": {"this_calculation": ["PBE single point, 14 runs (12 atoms): from 6 s (245 k-points, light settings) to 34 s (245 k-points, spin-polarised, light settings) on 4 vCPUs (AMD EPYC), summing to 3.0 min.", "PBE single point, 6 runs (spin-polarised, light settings): from 14 s to 37 s (both of those: 24 atoms, 160 k-points) on 16 vCPUs, summing to 2.2 min.", "PBE relaxation (12 atoms, 320 k-points, 6 steps): 17 s on 4 vCPUs (AMD EPYC).", "PBE relaxation (12 atoms, 700 k-points, 4 steps): 6 s on 16 vCPUs (AMD EPYC).", "PBE single point with band energies (12 atoms, 320 k-points, bands at 138 k-points): 21 s on 4 vCPUs (AMD EPYC).", "Together these used 51 vCPU-minutes."]}}